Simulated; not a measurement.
{"formula": "ScMn6Sn6", "space_group": "P6/mmm", "property": "dilute substitutional solute", "of": {"solute": "Cu"}, "method": {"name": "r²SCAN supercell, relaxed in a fixed cell and corrected for its strain", "program": "dft", "known_error": "In pure non-magnetic metals, plain r²SCAN missed 22 measured heats of solution by 0.13 eV on average and up to 0.5, 32 changes of volume by 0.6 Å³ and up to 3.8, with transition metals' the worst, and 18 bindings with a vacancy by 0.07 eV and up to 0.2, and all three heats at saturation were 0.3 to 0.7 eV too high; no compound was checked; no magnet was checked in this functional."}, "notes": ["One atom of Cu took the place of one of Mn or Sn or Sc in an antiferromagnetic supercell of 52 atoms that repeats every 10.6 Å, and the atoms were relaxed in the fixed cell. Each of six unlike sites was calculated.", "An element's sites are numbered in the order in which the structure lists them.", "The values leave out spin–orbit coupling.", "The remaining notes are on the crystal's structure and ground state.", "r²SCAN can give a metal moments that are too large, or that the real one lacks, and can choose the wrong order.", "r²SCAN's large moments on Mn made several metals' volumes over 5% too large in our tests."], "caution": "Some of these results are doubtful; see the notes after them.", "structure": {"cell": {"a": 5.57, "c": 9.061}, "sites": [["Sc", "1a", 0, 0, 0], ["Mn", "6i", 0.5, 0, 0.2466], ["Sn", "2c", "1/3", "2/3", 0], ["Sn", "2d", "1/3", "2/3", 0.5], ["Sn", "2e", 0, 0, 0.3324]], "relaxed_in": "r²SCAN", "starting_structure": "a calculated one from the Materials Project"}, "values": {"replaces": "Mn", "heat_of_solution_from_its_element_eV": 0.27, "chemical_potential_of_the_replaced_atom_for_that_heat_from_its_element_eV": -0.1, "heat_of_solution_at_saturation_eV": 0.68, "change_of_volume_Å3_per_solute_atom": -1.3}, "ground_state": {"method": "r²SCAN", "program": "dft", "energy_above_hull_meV_per_atom": 3, "magnetic_order": "antiferromagnetic", "kind_of_order_is_decided_in_this_method": false}, "notes_on_the_results": {"notes": ["Its heat of solution on Mn is 0.27 eV, counted from fcc Cu (space group Fm-3m). That is for the growth of the host that favours the solute most, with a chemical potential, counted from the element at 0 K, of −0.10 eV for Mn, in equilibrium with elemental Sn and solid Mn₃Sn₂ from the Materials Project. The heat would be 0.28 eV on Mn, 0.66 eV on Sn1, 0.91 eV on Sn2, 0.92 eV on Sc and 1.17 eV on Sn3, in the growth that favours each. So those differences needn't be site preferences. The Cu prefers the site of Mn to that of Sn1 by 0.41 eV where the host is grown poorest in Mn or Sc, and the site of Mn to that of Sn1 by 0.36 eV where it is poorest in Sn. At saturation the heat on Mn is 0.68 eV, with chemical potentials, counted from the elements at 0 K, of −0.40 eV for Cu and −0.10 eV for Mn, in equilibrium with elemental Sn, solid Mn₃Sn₂ from the Materials Project, solid ScSn₂ from the Materials Project and solid ScCuSn (structure by analogy). That heat depends on how stable solid ScCuSn really is, for which only a predicted structure was used. The higher the heat at saturation, the less dissolves.", "With the Cu on Mn, relaxing moves the nearest atoms: 6 Sn by 0.01 Å outwards on average; 4 Mn by 0.01 Å inwards on average. The Cu stays on the site, and as nearest neighbours has 4 Mn at 2.75 to 2.79 Å and 6 Sn at 2.75 to 2.93 Å. By the cell's stress and the host's bulk modulus, each atom of Cu would shrink the crystal by 1.3 Å³, or 7% of a mean atom's volume. The Cu itself has next to no moment. The cell has a net moment of 2.92 μB.", "On Mn the Cu would change the volume by −0.8 Å³, and has 6 Sn at 2.71 to 2.92 Å and 4 Mn at 2.74 to 2.80 Å. On Sn1 it would change the volume by −5.4 Å³, and has 6 Mn at 2.68 to 2.73 Å, 3 Sc at 3.05 to 3.18 Å and 3 Sn at 3.06 to 3.20 Å. On Sn2 it would change the volume by −4.2 Å³, and has 6 Mn at 2.72 to 2.81 Å and 3 Sn at 3.06 to 3.11 Å. On Sc it would change the volume by +4.1 Å³, ends 0.94 Å off the site, and has 5 Sn at 2.61 to 2.98 Å and 2 Mn at 2.75 to 2.87 Å.", "No site between the atoms was calculated. Each cell was relaxed again after the Cu had been pushed 0.3 Å off its place, so that no symmetry could hold it. That lowered the cell's energy by 0.28 eV for the lone Cu on Sc, and the results above are for that form. A lower form may still have been missed. Zero-point motion and the entropy of vibrations are left out.", "The remaining notes are on the crystal's structure and ground state.", "The magnetic order is undecided, since the lowest states are too close to rank with confidence.", "In its magnetic order, a distortion strains the crystal by up to 0.7% and shifts atoms by up to 0.03 Å, which is averaged out in the structure that is given."]}, "run_times": {"this_property": ["Choice of a supercell: 3 s on 16 vCPUs (Intel Xeon).", "r²SCAN single point (26 atoms, 360 k-points, spin-polarised): 7 s on one H100 GPU.", "r²SCAN single point, 23 runs (spin-polarised): from 70 s (52 atoms, 3×3×3 k-mesh) to 12 min (52 atoms, 180 k-points) on 16 vCPUs, summing to 1.7 h.", "r²SCAN relaxation in a fixed cell, 19 runs (52 atoms, 3×3×3 k-mesh, spin-polarised): from 83 s (4 steps) to 18 min (10 steps) on 16 vCPUs, summing to 76 min.", "Together these used 48 vCPU-hours and 7 s of an H100.", "Its runs, timed or not, include those on the perfect crystal, but not any shared ones behind its elements' energies and its competing phases."]}}